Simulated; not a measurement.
{"formula": "Pd2OF2", "space_group": "I4_1/amd", "property": "orbital make-up of the electronic states", "method": {"name": "r²SCAN, with Löwdin's projections of the states", "program": "our DFT code", "known_error": "In our tests on 61 crystals, our DFT code and VASP agreed within 0.05 eV on a centre and 1 point on a share nine times in ten, but another choice of orbitals often changes a share by 10 to 60% of itself, and typically moves a centre by 0.1 eV, or by 0.3 for an early metal's d and 0.7 for a metal's p."}, "notes": ["Our DFT code projects the states on free atoms' orbitals, made orthogonal by Löwdin's method, and our own script averages over energy, so counts and shares are approximate.", "A shell's centre is the mean energy of the middle 80% of its filled states, over all its element's atoms, and its marks are the means around their 10% and 90% points. Its count includes its share of the bonds, so a formally empty shell has one too.", "What a shell has below the lowest energy that is counted, as in the 2s bands of N, O and F, is left out, so its count can be short.", "Energies are from the valence-band top, and states are counted down to −12 eV. A shell may have gaps between its marks, so its centre is a mean and needn't be a level. Weight in a distant band can pull a mark far out, and the centre too.", "The shares of the highest filled and the lowest empty state are means over any states that are degenerate with them. Those within 0.3 eV can differ, since a flatter band nearby can outweigh that state.", "The rest of the states lies in shells that aren't named, such as most elements' outer s, or in no orbital, as between the atoms. Most metals' empty p shells aren't projected on, so their neighbours' counts and shares take in part of that weight.", "The remaining notes are on the crystal's structure and ground state.", "In our tests on compounds of Rh, Ir, Pd, Pt or Au with oxygen or a halogen, the gap in r²SCAN was typically 30 to 50% narrower than HSE06's, which may itself be too wide."], "structure": {"origin_choice": 2, "cell": {"a": 6.005, "c": 10.413}, "sites": [["Pd", "8c", 0, 0, 0], ["O", "4a", 0, 0.75, 0.125], ["F", "8e", 0, 0.25, 0.1309]], "relaxed_in": "r²SCAN", "starting_structure": "a calculated one from the Open Quantum Materials Database"}, "values": {"filled_shells": {"Pd 4d": {"electrons_per_atom": 8.5, "centre_eV": -1.6, "lower_mark_eV": -5.8, "upper_mark_eV": -0.3}, "O 2p": {"electrons_per_atom": 4.8, "centre_eV": -5.22, "lower_mark_eV": -7.0, "upper_mark_eV": -1.2}, "F 2p": {"electrons_per_atom": 5.6, "centre_eV": -4.52, "lower_mark_eV": -6.0, "upper_mark_eV": -2.0}}, "shares_within_0.3_eV_of_the_valence_band_top_percent": {"Pd 4d": 75, "F 2p": 9, "O 2p": 8, "the rest": 8}, "shares_within_0.3_eV_of_the_conduction_band_bottom_percent": {"Pd 4d": 66, "F 2p": 16, "O 2p": 7, "the rest": 11}, "shares_of_the_highest_filled_state_percent": {"Pd 4d": 77, "F 2p": 11, "O 2p": 4, "the rest": 8}, "shares_of_the_lowest_empty_state_percent": {"Pd 4d": 69, "F 2p": 18, "O 2p": 1, "the rest": 12}}, "ground_state": {"method": "r²SCAN", "program": "our DFT code", "energy_above_hull_meV_per_atom": 109, "magnetic_order": "none"}, "notes_on_the_results": {"notes": ["The remaining notes are on the crystal's structure and ground state.", "The crystal's relaxation began in space group Fddd with 10 atoms in the primitive cell, and ended within 0.03 Å of the higher symmetry of space group I4_1/amd."]}, "run_times": {"this_property": ["Our DFT code, r²SCAN single point with density of states (10 atoms, 5×5×5 k-mesh, 11×11×11 k-mesh for the density of states): 15 s on 16 vCPUs (AMD EPYC)."]}}